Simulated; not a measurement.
{"formula": "CuC2O4·3H2O", "space_group": "Pcca", "property": "refractive index and optical absorption", "method": {"name": "r²SCAN+rVV10 by independent particles, moved to HSE06's gap, without excitons, local fields, phonons or spin–orbit coupling", "program": "dft", "known_error": "We have no test on magnets, and in our tests on 54 other crystals with direct gaps over 1.2 eV, it missed the refractive index measured below the gap by 3% on average."}, "notes": ["The onsets share the error of HSE06's gap. In our tests on nine magnetic oxides of copper, HSE06's gap was always wider than the measured one, by 1.4 eV on average.", "Coordinates of k are in the reciprocal axes of the conventional cell.", "The remaining notes are on the crystal's structure and ground state.", "r²SCAN binds monovalent Cu in oxides too weakly against divalent Cu and the metal, by about 0.1 eV for each Cu atom in our test against measurement. So it makes Cu₂O unstable against CuO and Cu, though the real one is stable.", "Without a U, the gap in r²SCAN+rVV10 of a compound with moments on an open d shell can be several times too narrow.", "r²SCAN+rVV10 can choose the wrong magnetic order, or give one to a crystal that really has none."], "caution": "Some of these results are doubtful; see the notes after them.", "structure": {"cell": {"a": 9.372, "b": 6.599, "c": 9.973}, "sites": [["Cu", "4d", 0.25, 0, 0.1285], ["H", "8f", 0.0331, 0.4126, 0.1805], ["H", "8f", 0.1159, 0.3016, 0.7781], ["H", "8f", 0.2558, 0.2076, 0.358], ["C", "8f", 0.0136, 0.1032, 0.4675], ["O", "4c", 0, 0.5058, 0.25], ["O", "8f", 0.083, 0.1708, 0.1089], ["O", "8f", 0.1278, 0.1914, 0.4942], ["O", "8f", 0.1684, 0.1748, 0.7947]], "relaxed_in": "r²SCAN+rVV10", "starting_structure": "a measured one from the Crystallography Open Database"}, "values": {"refractive_index_at_long_wavelengths": 1.56, "electronic_permittivity": 2.43, "refractive_index_at_589_nm": 1.58, "refractive_index_at_589_nm_by_polarisation": {"along a": 1.72, "along b": 1.5, "along c": 1.51}, "birefringence_at_long_wavelengths": 0.194, "birefringence_at_589_nm": 0.224, "abbe_number": 32, "onset_of_direct_absorption_at_1_per_μm_eV": 3.91, "onset_above_band_gap_eV": 0.01, "onset_of_direct_absorption_at_10_per_μm_eV": 3.92, "direct_absorption_at_589_nm_per_μm": 0, "efficiency_of_an_ideal_solar_cell_0.5_μm_thick_by_direct_absorption_percent": 0.1}, "ground_state": {"method": "r²SCAN+rVV10", "program": "dft", "energy_above_hull_meV_per_atom": 60, "magnetic_order": "antiferromagnetic"}, "notes_on_the_results": {"notes": ["Every transition is moved up by 2.83 eV, which makes the least direct gap 3.91 eV, as in HSE06. That is also its band gap, to within 0.02 eV.", "The transition across r²SCAN+rVV10's least direct gap, at the zone-boundary point k = (0.5, 0.5, 0), is weak: its Kane energy 2|p|²/m is 0.02 eV, as a mean over polarisations (0.05 along a, 0.00 along b and 0.00 along c). Several states lie at each end, and the Kane energy is summed over those at one end. No transition at that point up to 3.0 eV higher has a mean Kane energy of 1 eV. But absorption is strong just above that gap, so the transition across the least direct gap doesn't describe the edge.", "Some polarisation reaches 1 per μm at 3.91 eV, but from 4.03 to 4.50 eV none does, and only at 4.55 eV do they all. By axis, it is first reached at 3.91 eV along a, 4.55 eV along b and 4.52 eV along c. In between, the strongest absorption falls back to 0.00 per μm, at 4.16 eV.", "Up to 11 eV, the mean ε₂, smoothed by 0.1 eV, has 6 peaks, of which the lowest in energy and the most prominent are 1.3 at 4.6 eV, 2.3 at 5.2 eV, 1.1 at 7.6 eV and 1.7 at 9.1 eV.", "The shift exceeds the gap that it corrects, so the strength of the absorption near the edge is uncertain. Where that absorption is strong, the index is uncertain too, even at long wavelengths. In a magnet one shift for all transitions is crude, and those within an ion's own shell, which colour many such crystals, are missing. Local fields would lower the index and the absorption most for light polarised perpendicular to its chains.", "A weaker band lies below the main absorption, and the onset at 1 per μm may be either's.", "The remaining notes are on the crystal's structure and ground state.", "Its volume ends 9% smaller than in the measured structure from which it began. The calculation leaves out thermal and zero-point expansion."]}, "run_times": {"this_property": ["HSE06 single point (64 atoms, 16 k-points, spin-polarised): 53 s on 32 vCPUs (AMD EPYC).", "r²SCAN+rVV10 single point with independent-particle optics (64 atoms, 72 k-points, 36-point k-mesh for the optics, 302 bands, k·p interpolation between the k-points, spin-polarised): 2.3 min on 16 vCPUs (AMD EPYC).", "r²SCAN+rVV10 single point with independent-particle optics (64 atoms, 72 k-points, 1 k-point for the optics, 76 empty bands, spin-polarised): 3.0 min on 16 vCPUs (AMD EPYC).", "Together these used 1.9 vCPU-hours."]}}